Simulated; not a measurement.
{"series": "one dangling bond's passivants (at H162, a dangling bond on Si, backed by three C) in a stack of SiO₂ on 4H-SiC(11-20), by the passivant", "what_changes": "the passivant", "about": "These values are gathered from the members' own records, and the series may have further members that aren't given here. A pair of members is compared in the methods that have both. The methods disagree on it if two put it in opposite orders, each by more than any stated margin, and it's otherwise too close to tell if one is within that margin. Signs are counted likewise. A percentage is null where the mean size is within the margin. Agreement between methods doesn't show that they're right.", "quantities": [{"quantity": "the binding energy against the free atoms or radicals, in eV, with the Fermi level at mid-gap in 4H-SiC", "methods_and_checks": ["Plane-wave PAW DFT, with waves that fade out about a cutoff of 510 eV and end at 561, the one k-point (¼, ¼, ¼) and 0.01 eV of Gaussian smearing. The meta-GGA r²SCAN and the screened hybrid HSE06 each relaxed all the atoms, at a fixed lattice. The learned potential PET-MAD proposed the forms. Each defect is in its lowest held charge, and a group such as OH is whole unless a note says otherwise. A layer's band edges are calculated apart, in the same functional on a k-mesh, and lined up by the potential at its inner atoms. They are the bulk material's, and lack a thin layer's confinement, though a monolayer's are those of the lone sheet. A crystal's have r²SCAN's shift from spin–orbit coupling, which nothing else has, and a glass's lie in the tails of its bands. Against 10 measured activation energies of H₂'s reaction with dangling bonds and of the H's loss, with zero-point terms, HSE06 was 0.35 eV off on average (16% of their size). That missed our marks, but beat predicting no change between like cases. The others' mean misses were: HISS 0.36 eV (17%), r²SCAN 0.39 eV (18%). At the Si and Ge of a channel, its barriers counted from H₂ in the gas were on average 0.33 eV too low (21%), and its energies to free an H atom 0.48 eV too high (18%). Some of the measured barriers count from H₂ dissolved in the oxide, which could move that first error by 0.1 eV (6%) either way. Those are all in Si, SiGe, SiC or SiO₂, and no other material's, passivant's or step's energy was checked. r²SCAN's anharmonic X–H stretches were on average 2.6% from 12 measured ones, some of them on free surfaces. That failed our check, as it did no better between like cases than predicting no change. Against 10 measured levels of dangling bonds at Si and SiC under SiO₂, HSE06 was 0.58 eV off on average (28% of the gap). That failed our check, as it did no better between like cases than predicting no change. On Si its +1/0 levels were on average 0.31 eV too low (28%), and its 0/−1 levels 0.13 eV too high (12%). On SiC those of a C adatom over a second-layer C, which may not be the measured centre, were 2.01 eV too high (62%). On the hollow site, which was tried afterwards, its +1/0 level was 0.43 eV too low (13%), and its 0/−1 level 0.92 eV too high (28%). Against 46 measured levels of main-group defects in bulk crystals, placed in the middle of such stacks' channels, HSE06 gave a value for 43, and was 0.13 eV off on average (7% of the gap). That missed our marks, but beat predicting no change between like cases. Against 24 measured levels of transition metals placed likewise, HSE06 was 0.18 eV off on average (13% of the gap). That passed our check. Against 9 measured levels in insulators, which are less surely assigned, HSE06 gave a value for 7, and was 0.54 eV off on average (8% of the insulator's calculated gap), mostly too low. That missed our marks, but beat predicting no change between like cases. Against 36 measured valence offsets at insulators, HSE06 was 0.73 eV off on average (36% of their size), mostly too low. That missed our marks, but beat predicting no change between like cases. HSE06's isotropic hyperfine couplings were a median of 22% from 9 measured ones. That missed our marks, but beat predicting no change between like cases."], "members": [{"member": "F", "note": "At mid-gap HSE06 has the charge +1 when bare, and 0 with the passivant. The stack was built round an H atom at this site, so a larger passivant may have less room than one that was there as the insulator grew. Bare: In charge +1 the atoms ended in different forms in HSE06 and r²SCAN, so part of their difference is one of structure. ", "HSE06": 6.27, "HISS": 6.42, "r²SCAN": 6.48}, {"member": "H", "note": "At mid-gap HSE06 has the charge +1 when bare, and 0 with the passivant. Bare: In charge +1 the atoms ended in different forms in HSE06 and r²SCAN, so part of their difference is one of structure.", "HSE06": 3.86, "HISS": 3.94, "r²SCAN": 3.9}], "agreement": {"margin": 0.05, "all methods": {"on_each_member's_sign": {"agree": 2, "disagree": 0}, "on_each_pair's_order": {"agree": 1, "disagree": 0}}, "HISS against HSE06": {"on_each_member's_sign": {"agree": 2, "disagree": 0}, "on_each_pair's_order": {"agree": 1, "disagree": 0}, "mean_difference": 0.115, "mean_absolute_difference_as_percent_of_the_mean_size": 2.3, "mean_absolute_difference_in_changes_between_members_as_percent_of_their_mean_size": 2.9}, "r²SCAN against HSE06": {"on_each_member's_sign": {"agree": 2, "disagree": 0}, "on_each_pair's_order": {"agree": 1, "disagree": 0}, "mean_difference": 0.125, "mean_absolute_difference_as_percent_of_the_mean_size": 2.5, "mean_absolute_difference_in_changes_between_members_as_percent_of_their_mean_size": 7.1}}}, {"quantity": "the energy that passivation takes up, in eV, with atoms exchanged with their elements and the Fermi level at mid-gap in 4H-SiC", "methods_and_checks": ["Plane-wave PAW DFT, with waves that fade out about a cutoff of 510 eV and end at 561, the one k-point (¼, ¼, ¼) and 0.01 eV of Gaussian smearing. The meta-GGA r²SCAN and the screened hybrid HSE06 each relaxed all the atoms, at a fixed lattice. The learned potential PET-MAD proposed the forms. Each defect is in its lowest held charge, and a group such as OH is whole unless a note says otherwise. A layer's band edges are calculated apart, in the same functional on a k-mesh, and lined up by the potential at its inner atoms. They are the bulk material's, and lack a thin layer's confinement, though a monolayer's are those of the lone sheet. A crystal's have r²SCAN's shift from spin–orbit coupling, which nothing else has, and a glass's lie in the tails of its bands. Against 10 measured activation energies of H₂'s reaction with dangling bonds and of the H's loss, with zero-point terms, HSE06 was 0.35 eV off on average (16% of their size). That missed our marks, but beat predicting no change between like cases. The others' mean misses were: HISS 0.36 eV (17%), r²SCAN 0.39 eV (18%). At the Si and Ge of a channel, its barriers counted from H₂ in the gas were on average 0.33 eV too low (21%), and its energies to free an H atom 0.48 eV too high (18%). Some of the measured barriers count from H₂ dissolved in the oxide, which could move that first error by 0.1 eV (6%) either way. Those are all in Si, SiGe, SiC or SiO₂, and no other material's, passivant's or step's energy was checked. r²SCAN's anharmonic X–H stretches were on average 2.6% from 12 measured ones, some of them on free surfaces. That failed our check, as it did no better between like cases than predicting no change. Against 10 measured levels of dangling bonds at Si and SiC under SiO₂, HSE06 was 0.58 eV off on average (28% of the gap). That failed our check, as it did no better between like cases than predicting no change. On Si its +1/0 levels were on average 0.31 eV too low (28%), and its 0/−1 levels 0.13 eV too high (12%). On SiC those of a C adatom over a second-layer C, which may not be the measured centre, were 2.01 eV too high (62%). On the hollow site, which was tried afterwards, its +1/0 level was 0.43 eV too low (13%), and its 0/−1 level 0.92 eV too high (28%). Against 46 measured levels of main-group defects in bulk crystals, placed in the middle of such stacks' channels, HSE06 gave a value for 43, and was 0.13 eV off on average (7% of the gap). That missed our marks, but beat predicting no change between like cases. Against 24 measured levels of transition metals placed likewise, HSE06 was 0.18 eV off on average (13% of the gap). That passed our check. Against 9 measured levels in insulators, which are less surely assigned, HSE06 gave a value for 7, and was 0.54 eV off on average (8% of the insulator's calculated gap), mostly too low. That missed our marks, but beat predicting no change between like cases. Against 36 measured valence offsets at insulators, HSE06 was 0.73 eV off on average (36% of their size), mostly too low. That missed our marks, but beat predicting no change between like cases. HSE06's isotropic hyperfine couplings were a median of 22% from 9 measured ones. That missed our marks, but beat predicting no change between like cases."], "members": [{"member": "F", "note": "At mid-gap HSE06 has the charge +1 when bare, and 0 with the passivant. The stack was built round an H atom at this site, so a larger passivant may have less room than one that was there as the insulator grew. Bare: In charge +1 the atoms ended in different forms in HSE06 and r²SCAN, so part of their difference is one of structure. ", "HSE06": -5.49, "HISS": -5.77, "r²SCAN": -5.62}, {"member": "H", "note": "At mid-gap HSE06 has the charge +1 when bare, and 0 with the passivant. Bare: In charge +1 the atoms ended in different forms in HSE06 and r²SCAN, so part of their difference is one of structure.", "HSE06": -1.6, "HISS": -1.68, "r²SCAN": -1.57}], "agreement": {"margin": 0.05, "all methods": {"on_each_member's_sign": {"agree": 2, "disagree": 0}, "on_each_pair's_order": {"agree": 1, "disagree": 0}}, "HISS against HSE06": {"on_each_member's_sign": {"agree": 2, "disagree": 0}, "on_each_pair's_order": {"agree": 1, "disagree": 0}, "mean_difference": -0.18, "mean_absolute_difference_as_percent_of_the_mean_size": 5.1, "mean_absolute_difference_in_changes_between_members_as_percent_of_their_mean_size": 5.1}, "r²SCAN against HSE06": {"on_each_member's_sign": {"agree": 2, "disagree": 0}, "on_each_pair's_order": {"agree": 1, "disagree": 0}, "mean_difference": -0.05, "mean_absolute_difference_as_percent_of_the_mean_size": 2.3, "mean_absolute_difference_in_changes_between_members_as_percent_of_their_mean_size": 4.1}}}, {"quantity": "the level +1/0 with the passivant, in eV over the valence edge of 4H-SiC", "methods_and_checks": ["Plane-wave PAW DFT, with waves that fade out about a cutoff of 510 eV and end at 561, the one k-point (¼, ¼, ¼) and 0.01 eV of Gaussian smearing. The meta-GGA r²SCAN and the screened hybrid HSE06 each relaxed all the atoms, at a fixed lattice. The learned potential PET-MAD proposed the forms. Each defect is in its lowest held charge, and a group such as OH is whole unless a note says otherwise. A layer's band edges are calculated apart, in the same functional on a k-mesh, and lined up by the potential at its inner atoms. They are the bulk material's, and lack a thin layer's confinement, though a monolayer's are those of the lone sheet. A crystal's have r²SCAN's shift from spin–orbit coupling, which nothing else has, and a glass's lie in the tails of its bands. Against 10 measured activation energies of H₂'s reaction with dangling bonds and of the H's loss, with zero-point terms, HSE06 was 0.35 eV off on average (16% of their size). That missed our marks, but beat predicting no change between like cases. The others' mean misses were: HISS 0.36 eV (17%), r²SCAN 0.39 eV (18%). At the Si and Ge of a channel, its barriers counted from H₂ in the gas were on average 0.33 eV too low (21%), and its energies to free an H atom 0.48 eV too high (18%). Some of the measured barriers count from H₂ dissolved in the oxide, which could move that first error by 0.1 eV (6%) either way. Those are all in Si, SiGe, SiC or SiO₂, and no other material's, passivant's or step's energy was checked. r²SCAN's anharmonic X–H stretches were on average 2.6% from 12 measured ones, some of them on free surfaces. That failed our check, as it did no better between like cases than predicting no change. Against 10 measured levels of dangling bonds at Si and SiC under SiO₂, HSE06 was 0.58 eV off on average (28% of the gap). That failed our check, as it did no better between like cases than predicting no change. On Si its +1/0 levels were on average 0.31 eV too low (28%), and its 0/−1 levels 0.13 eV too high (12%). On SiC those of a C adatom over a second-layer C, which may not be the measured centre, were 2.01 eV too high (62%). On the hollow site, which was tried afterwards, its +1/0 level was 0.43 eV too low (13%), and its 0/−1 level 0.92 eV too high (28%). Against 46 measured levels of main-group defects in bulk crystals, placed in the middle of such stacks' channels, HSE06 gave a value for 43, and was 0.13 eV off on average (7% of the gap). That missed our marks, but beat predicting no change between like cases. Against 24 measured levels of transition metals placed likewise, HSE06 was 0.18 eV off on average (13% of the gap). That passed our check. Against 9 measured levels in insulators, which are less surely assigned, HSE06 gave a value for 7, and was 0.54 eV off on average (8% of the insulator's calculated gap), mostly too low. That missed our marks, but beat predicting no change between like cases. Against 36 measured valence offsets at insulators, HSE06 was 0.73 eV off on average (36% of their size), mostly too low. That missed our marks, but beat predicting no change between like cases. HSE06's isotropic hyperfine couplings were a median of 22% from 9 measured ones. That missed our marks, but beat predicting no change between like cases."], "members": [{"member": "F", "note": "The stack was built round an H atom at this site, so a larger passivant may have less room than one that was there as the insulator grew. Bare: In charge +1 the atoms ended in different forms in HSE06 and r²SCAN, so part of their difference is one of structure. ", "TASK": 0.09}, {"member": "H", "note": "Bare: In charge +1 the atoms ended in different forms in HSE06 and r²SCAN, so part of their difference is one of structure.", "HSE06": -0.06, "HISS": 0.04, "TASK": -0.25, "r²SCAN": -0.19}]}]}